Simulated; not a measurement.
{"formula": "NaLi2CoF6", "space_group": "P1", "property": "magnetic ground state among collinear orders", "method": {"name": "r²SCAN+U (U = 2.3 eV on Co)", "program": "dft", "known_error": "On oxides and halides with a U in our tests, it told rightly whether a magnet has a net moment or is an antiferromagnet in 158 of 184, missed measured ordered moments by 0.3 μB on average, and gave an order to 10 of 11 that really have none. Its competing phases and elements may have used any of our builds. Put on one zero, their energies agreed within 0.13 meV per atom in nine of ten, but about one magnetic run in fifty ended in another state."}, "notes": ["The moments are spins alone, and a site's is that within a sphere whose radius is about 0.4 of its atom's shortest bond.", "A label such as F1 counts that element's sites, in the structure's order.", "In our tests on five chlorides and bromides, the gap in r²SCAN with a U was up to 1.5 eV too narrow. We have tested no fluoride, whose gap may be several eV too narrow.", "With a U, an order of the d orbitals can distort a crystal far more than it really does."], "caution": "Some of these results are doubtful; see the notes after them.", "values": {"magnetic_order": "antiferromagnetic", "kind_of_order_is_decided_in_this_method": false, "net_moment_μB_per_formula_unit": 0.0, "site_moments_μB": {"Co": [3.13, -3.13], "F1": [0.09, -0.09], "F5": [0.14, -0.14], "F3": [0.08, -0.08], "F2": [0.13, -0.13], "F4": [0.09, -0.09], "F6": [0.09, -0.09]}}, "structure": {"cell": {"a": 5.079, "b": 5.154, "c": 5.51, "alpha": 62.84, "beta": 63.99, "gamma": 60.79}, "sites": [["Na", "1a", 0, 0, 0], ["Li", "1a", 0.2177, 0.186, 0.3775], ["Li", "1a", 0.7181, 0.7233, 0.8537], ["Co", "1a", 0.5075, 0.5097, 0.4662], ["F", "1a", 0.1205, 0.7692, 0.6705], ["F", "1a", 0.3178, 0.5557, 0.2151], ["F", "1a", 0.4302, 0.1179, 0.671], ["F", "1a", 0.5633, 0.9, 0.1956], ["F", "1a", 0.7455, 0.4436, 0.681], ["F", "1a", 0.8997, 0.3223, 0.2093]], "relaxed_in": "r²SCAN+U (U = 2.3 eV on Co)", "starting_structure": "a calculated one from the Alexandria database"}, "ground_state": {"method": "r²SCAN+U", "program": "dft", "energy_above_hull_meV_per_atom": 20}, "notes_on_the_results": {"notes": ["The lowest orders that were compared lie within 1 meV per magnetic atom of each other, so in this method the crystal would order only below about 10 K, if at all, unless other pairs of spins couple more strongly.", "The crystal's relaxation began in space group R3 with 10 atoms in the primitive cell, and didn't keep that symmetry.", "The magnetic order is undecided, since the lowest states are too close to rank with confidence. One of them has a net moment of 4.0 μB per formula unit, and the values are for another. Spins are parallel out to 5.18 Å, and opposed in all of the Co–Co pairs at 5.51 Å and in all at 5.57 Å. The spins form alternating (001) layers, 4.7 Å apart.", "This is the lowest state found from five collinear starts. With the two compared states relaxed and with the full k-points, this state lies 0.3 meV per Co below parallel spins.", "The electrons with a U may settle in several states, and this is the lowest that a search found in this cell. The orbitals with a U have less symmetry than the starting structure, and the atoms were free to follow."]}}